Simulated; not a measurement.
{"formula": "Na3MgHP2O8", "space_group": "P-1", "property": "Seebeck coefficient against doping and temperature", "of": {"carriers": "electrons"}, "method": {"name": "Boltzmann equation at a constant relaxation time, on r²SCAN's bands with spin–orbit coupling", "program": "The DFT code and BoltzTraP2 26.3.1", "known_error": "In our only tests with gaps over 1 eV in r²SCAN, on three oxides and TiCoSb, whose gaps reach 2.2 eV, it fell short of all 14 measured coefficients, typically by a third."}, "notes": ["BoltzTraP2 interpolated the bands from 303 k-points that symmetry leaves distinct, and misses further points near the edges by about 1 meV.", "Each mass is that of one parabolic band with as many electrons and the same conductivity or Seebeck coefficient.", "The values without an axis are for grains of all orientations side by side. In so low a symmetry the axes are the conductivity's principal ones, which are found anew at each doping and temperature.", "While one sign of carrier conducts, the coefficient depends on how the relaxation time changes with energy, and not on its length. The second set of values has scattering in proportion to the density of states, which in doped crystals missed measurements by more, nearly always falling short, and sometimes had the wrong sign.", "The highest power factor is sought among the dopings of 10¹⁷ to 10²¹ per cm³ that give the coefficient the carriers' own sign, and leave the Fermi level within 0.5 eV of the gap.", "Doping only moves the Fermi level in the static crystal's bands, which is crude at 10²¹ per cm³. Phonon drag and polarons are left out, and whether the crystal can be so doped or so heated isn't calculated.", "The remaining notes are on the crystal's structure and ground state.", "The gap in r²SCAN is typically 20 to 30% too narrow, by our tests."], "caution": "Some of these results are doubtful; see the notes after them.", "structure": {"cell": {"a": 5.148, "b": 5.196, "c": 6.806, "alpha": 90.42, "beta": 91.74, "gamma": 117.17}, "sites": [["Na", "1a", 0, 0, 0], ["Na", "2i", 0.3375, 0.7029, 0.713], ["Mg", "1b", 0, 0, 0.5], ["H", "1c", 0, 0.5, 0], ["P", "2i", 0.3384, 0.6451, 0.2568], ["O", "2i", 0.2114, 0.3177, 0.2887], ["O", "2i", 0.2146, 0.783, 0.4006], ["O", "2i", 0.2414, 0.6863, 0.0428], ["O", "2i", 0.3269, 0.2078, 0.7275]], "relaxed_in": "r²SCAN", "starting_structure": "a measured one from the Crystallography Open Database"}, "values": {"net_doping_per_cm3": [1e+18, 1e+19, 1e+20, 1e+21], "seebeck_coefficient_microvolt_per_K": {"300 K": [-402, -211, -67, null], "600 K": [-492, -296, -122, null], "900 K": [-545, -348, -164, null]}, "seebeck_coefficient_with_scattering_by_density_of_states_microvolt_per_K": {"300 K": [-353, -169, -44, null], "600 K": [-444, -250, -88, null], "900 K": [-496, -300, -123, null]}, "seebeck_coefficient_by_axis_microvolt_per_K": {"best conducting": {"300 K": [-402, -211, -68, null], "600 K": [-492, -296, -123, null], "900 K": [-545, -348, -164, null]}, "second": {"300 K": [-402, -211, -67, null], "600 K": [-492, -296, -122, null], "900 K": [-545, -348, -164, null]}, "third": {"300 K": [-402, -211, -67, null], "600 K": [-492, -296, -122, null], "900 K": [-545, -348, -164, null]}}, "conductivity_over_relaxation_time_1e18_per_ohm_m_s": {"300 K": [0.057, 0.57, 5.5, null], "600 K": [0.056, 0.56, 5.4, null], "900 K": [0.055, 0.54, 5.3, null]}, "conductivity_over_relaxation_time_by_axis_1e18_per_ohm_m_s": {"best conducting": {"300 K": [0.059, 0.59, 5.7, null], "600 K": [0.058, 0.58, 5.7, null], "900 K": [0.057, 0.57, 5.6, null]}, "second": {"300 K": [0.057, 0.56, 5.5, null], "600 K": [0.056, 0.55, 5.4, null], "900 K": [0.054, 0.54, 5.3, null]}, "third": {"300 K": [0.055, 0.54, 5.3, null], "600 K": [0.053, 0.53, 5.2, null], "900 K": [0.052, 0.52, 5.1, null]}}, "fermi_level_above_the_conduction_band_bottom_eV": {"300 K": [-0.06, 0.01, 0.15, null], "600 K": [-0.17, -0.04, 0.14, null], "900 K": [-0.3, -0.11, 0.12, null]}, "conductivity_mass_in_electron_masses": {"300 K": [0.5, 0.5, 0.51, null], "600 K": [0.51, 0.51, 0.52, null], "900 K": [0.52, 0.52, 0.53, null]}, "seebeck_mass_in_electron_masses": {"300 K": [0.49, 0.49, 0.5, null], "600 K": [0.49, 0.49, 0.5, null], "900 K": [0.5, 0.5, 0.5, null]}, "highest_power_factor_over_relaxation_time_1e10_W_per_m_K2_s": {"300 K": 2.9, "600 K": 8.2, "900 K": 15}, "doping_at_that_power_factor_per_cm3": {"300 K": 3e+19, "600 K": 9e+19, "900 K": 2e+20}, "seebeck_coefficient_at_that_power_factor_microvolt_per_K": {"300 K": -131, "600 K": -132, "900 K": -135}, "gap_of_these_bands_eV": 5.84}, "ground_state": {"method": "r²SCAN", "program": "dft", "energy_above_hull_meV_per_atom": 0, "magnetic_order": "none"}, "notes_on_the_results": {"notes": ["The bands have a gap of 5.84 eV, against a gap of 5.84 eV without spin–orbit coupling.", "Within 0.3 eV of their bottom, the conduction bands have minima at Γ (one valley).", "A null Seebeck coefficient at one doping is where the Fermi level would lie over 0.5 eV beyond the gap, which wasn't calculated."]}, "run_times": {"this_property": ["r²SCAN+SOC single point with band energies, 3 runs (15 atoms, 75 k-points): from 17 s (bands at 53 k-points) to 29 s (bands at 159 k-points) on 16 vCPUs (AMD EPYC), summing to 71 s.", "BoltzTraP2, band interpolation and Boltzmann transport (15 atoms, 7 bands, 303 irreducible k-points): 9 s on 4 vCPUs (AMD EPYC).", "BoltzTraP2, band interpolation and search for valleys (15 atoms, 7 bands, 303 irreducible k-points): 5 s on 4 vCPUs (AMD EPYC).", "Together these used 20 vCPU-minutes."]}}